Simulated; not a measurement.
{"formula": "Mg2Pd3Au3", "space_group": "Pmmm", "property": "orbital make-up of the electronic states", "method": {"name": "r²SCAN, with Löwdin's projections of the states", "program": "our DFT code", "known_error": "In our tests on 61 crystals, our DFT code and VASP agreed within 0.05 eV on a centre and 1 point on a share nine times in ten, but another choice of orbitals often changes a share by 10 to 60% of itself, and typically moves a centre by 0.1 eV, or by 0.3 for an early metal's d and 0.7 for a metal's p."}, "notes": ["Our DFT code projects the states on free atoms' orbitals, made orthogonal by Löwdin's method, and our own script averages over energy, so counts and shares are approximate.", "A shell's centre is the mean energy of the middle 80% of its filled states, over all its element's atoms, and its marks are the means around their 10% and 90% points. Its count includes its share of the bonds, so a formally empty shell has one too.", "Energies are from the Fermi level, and states are counted down to −12 eV. A shell may have gaps between its marks, so its centre is a mean and needn't be a level. Weight in a distant band can pull a mark far out, and the centre too.", "Densities of states are of both spins, and are converged to about 5%, except beside narrow peaks and in dips. Those at the Fermi level are averaged over about 0.1 eV, so beside a steep edge they take in its tail.", "These states are calculated without spin–orbit coupling, which would split Au 5d."], "caution": "Some of these results are doubtful; see the notes after them.", "values": {"filled_shells": {"Pd 4d": {"electrons_per_atom": 9.5, "centre_eV": -2.41, "lower_mark_eV": -4.8, "upper_mark_eV": -1.0}, "Au 5d": {"electrons_per_atom": 9.8, "centre_eV": -4.5, "lower_mark_eV": -5.9, "upper_mark_eV": -2.2}}, "states_at_the_fermi_level_per_eV_per_atom": 0.19, "mean_states_per_eV_per_atom_in_ranges_from_the_fermi_level": {"−1.5 to 0 eV": 0.78, "−0.3 to 0 eV": 0.28, "0 to 0.3 eV": 0.17, "0 to 1.5 eV": 0.21}, "shares_at_the_fermi_level_percent": {"Pd 4d": 25, "Au 5d": 7, "the rest": 68}, "states_at_the_fermi_level_per_eV_per_atom_of_its_element": {"Pd 4d": 0.13, "Au 5d": 0.036}}, "structure": {"cell": {"a": 3.914, "b": 4.032, "c": 8.145}, "sites": [["Mg", "2q", 0, 0, 0.2408], ["Pd", "1b", 0.5, 0, 0], ["Pd", "2t", 0.5, 0.5, 0.2489], ["Au", "1d", 0.5, 0, 0.5], ["Au", "1e", 0, 0.5, 0], ["Au", "1g", 0, 0.5, 0.5]], "relaxed_in": "r²SCAN", "starting_structure": "a calculated one from the Alexandria database"}, "ground_state": {"method": "r²SCAN", "program": "our DFT code", "energy_above_hull_meV_per_atom": 0, "magnetic_order": "none"}, "notes_on_the_results": {"notes": ["Within 1.5 eV of the Fermi level the density of states, per eV and atom and averaged over about 0.1 eV, is highest (1.18) at the lower end of that range. Within 1.5 eV of the Fermi level it is lowest (0.15) at +0.65 eV.", "The rest of the states lies in shells that aren't named, such as most elements' outer s, or in no orbital, as between the atoms. At the Fermi level it is so large that the named shells are a poor description. Most metals' empty p shells aren't projected on, so their neighbours' counts and shares take in part of that weight."]}, "run_times": {"this_property": ["Our DFT code, r²SCAN single point with density of states (8 atoms, 405 k-points, 2,176-point k-mesh for the density of states): 20 s on 16 vCPUs (AMD EPYC)."]}}